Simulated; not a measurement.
{"material": "amorphous SiO₂/largely crystalline HfO₂ with an oxide layer of 75% Ba and 25% Eu", "family": "dipole layers between amorphous silica and largely crystalline hafnia", "design": {"dopant": "Eu", "codopant": "Ba", "share": 75}, "added_cations_1e14_per_cm2": {"Ba": 5.44, "Eu": 1.81}, "method": "Learned potentials made this structure. NEP89 quenched the two films, and PET-MAD relaxed them, and then, with every mass set to 25 u, melted the middle of the stack at 5000 K, held it at 3200 K for 4.5 ps, cooled it to 1400 K in 9 ps and then to 100 K, and relaxed it. r²SCAN in VASP at 420 eV (PAW, Γ point, dipole correction) then relaxed it for up to 12 steps, towards 0.12 eV/Å. Atoms tagged 0 stayed where the potentials put them, and those tagged 2 moved as one body. A threshold shift is the vacuum step of a blank, which is the same stack with a layer of HfO₂, less this stack's. The learned potential is poor for open 4f shells, so it melted Y in place of Eu, and only the DFT relaxation tells the two apart. There Eu is trivalent, with its 4f electrons held in the core, so their levels are left out of the gap. Our DFT code has no PAW file of Eu, Gd or Yb with 4f in the core, so VASP calculated these cells. The undoped ones are our DFT code's.", "check_against_measurements": "This method missed its check: for six elements, differences between mean shifts were 0.32 V off, where 0.25 was allowed and predicting no change gives 0.44. That supports a large change's direction, and not its size. The other quantities are unchecked. No measured shift was compared for Ba. No measured shift was compared for Eu.", "limits": "There is no silicon channel, gate metal or fixed charge, and the layer was put at the interface by hand. The potentials have no explicit long-range electrostatics. PET-MAD's energies favour large dipoles more than r²SCAN's do, so it probably exaggerates differences between layers. The slab's free faces can set its gap. The melt's height is fixed by an assumed volume for each oxide, which the added thickness mostly repeats.", "note": "This is one small glass. Its step scatters from glass to glass by 0.6 to 1.2 V, depending on the layer, so only the mean of many is a prediction. A state's shares are of its weight inside VASP's PAW spheres, and another division would give other shares.", "zero_of_the_shifts": "The blank only adds HfO₂ to HfO₂, which should shift nothing, yet its vacuum step lies 0.26 ± 0.05 V from that of the stack with no layer, for an unknown cause. So the zero of these shifts is unsure by about that much, and those from the blank were mostly more negative than the measured ones.", "threshold_shift_of_all_cells_V": {"mean": -1.198, "standard_error": 0.086, "cells": 127, "mean_from_the_stack_with_no_layer": -0.934}, "r2SCAN": {"vacuum_step_hafnia_less_silica_eV": -0.346, "slab_gap_eV": 3.917, "highest_filled_state_shares": {"Si": 0.0, "O": 0.93, "Hf": 0.05, "Ba": 0.01, "Eu": 0.01}, "lowest_empty_state_shares": {"Si": 0.18, "O": 0.43, "Hf": 0.07, "Ba": 0.09, "Eu": 0.24}, "threshold_shift_V": -0.506, "largest_force_left_eV_per_angstrom": 0.725, "dopants": {"Ba": {"effective_coordination_number": 5.57, "oxygen_bond_angstrom": 2.722, "share_of_its_oxygens_on_Si": 0.67, "share_of_its_oxygens_on_Hf": 0.48}, "Eu": {"effective_coordination_number": 4.74, "oxygen_bond_angstrom": 2.255, "share_of_its_oxygens_on_Si": 0.5, "share_of_its_oxygens_on_Hf": 0.5}}, "Si_O_Si_bridges": 41, "oxygens_on_one_Si": 14, "O_O_bonds": 0}, "structure_from_the_learned_potentials": {"cell_angstrom": [10.5, 10.5, 29.0], "elements": "Si O Si O O O O O O Si O O O O Si Si O Si O Si O O O O Si O Si Si O O Si O O Si Si Si O O O Si O Si O O O Si Si Si Si O O O O O O O O O O O Si Si O O Si O O Si O O O O O O O Hf Hf O O Hf O O O Hf O O Hf O Hf O O Hf O Hf O O Hf Hf O O Hf O O Hf O O O O Hf Hf Hf O O O O O Hf O Hf O O O O O O O O Hf Hf O O O Hf Hf Hf O O O O O O Hf Hf O Ba O O Eu Ba O Ba O Eu O Ba Ba O O O Ba O", "tags": "00010100001101010001111001111001111101100101001000011001000111011110001111212111112121212121211111221211212122221112212222211211122122121222122211111111111111111", "positions_angstrom": [[9.522, 5.212, 6.249], [1.116, 10.161, 7.459], [8.882, 2.516, 6.242], [1.293, 9.94, 11.503], [2.77, 6.05, 5.416], [6.509, 9.431, 18.049], [8.828, 3.955, 5.465], [6.67, 3.954, 8.815], [2.35, 8.626, 5.534], [1.227, 9.735, 5.87], [9.677, 8.729, 12.478], [2.226, 1.797, 11.53], [7.623, 1.512, 5.975], [4.433, 8.264, 9.942], [9.323, 7.994, 6.188], [3.37, 4.404, 8.981], [2.025, 3.406, 5.154], [4.542, 7.228, 8.699], [2.175, 1.933, 7.204], [2.569, 0.29, 11.02], [8.478, 1.127, 10.399], [0.195, 1.332, 9.011], [2.279, 5.46, 14.578], [5.944, 7.46, 7.881], [6.15, 8.318, 6.501], [1.013, 2.896, 14.483], [9.113, 4.17, 11.721], [9.762, 7.969, 9.307], [2.769, 0.444, 9.421], [8.635, 5.38, 7.616], [1.447, 2.0, 5.747], [6.328, 10.107, 10.453], [6.117, 2.171, 10.742], [5.182, 9.177, 11.086], [5.482, 0.185, 17.625], [1.693, 3.344, 11.321], [1.71, 0.561, 5.026], [4.261, 3.115, 9.272], [3.929, 10.14, 11.679], [3.375, 7.465, 5.984], [9.518, 6.581, 5.406], [7.04, 0.907, 11.207], [7.717, 8.217, 6.081], [4.204, 5.768, 9.397], [3.365, 7.484, 7.61], [2.111, 4.739, 6.13], [0.639, 8.416, 11.815], [8.258, 4.146, 8.592], [6.875, 0.624, 7.141], [3.033, 4.495, 7.426], [9.944, 7.774, 7.694], [7.218, 0.612, 12.746], [2.506, 4.072, 12.507], [5.924, 9.937, 6.593], [8.842, 2.826, 7.84], [9.795, 9.552, 9.611], [4.935, 7.755, 5.529], [0.576, 4.932, 6.628], [10.242, 9.147, 5.5], [0.49, 7.566, 10.378], [9.251, 0.461, 9.126], [5.797, 2.67, 9.245], [5.98, 1.523, 8.133], [8.382, 7.36, 9.827], [2.249, 3.884, 14.145], [8.828, 4.256, 10.088], [8.327, 3.166, 12.683], [1.67, 0.915, 8.357], [10.326, 1.927, 5.87], [8.086, 10.448, 7.986], [2.085, 4.139, 9.951], [1.613, 7.765, 12.889], [5.389, 4.13, 16.788], [10.371, 0.131, 18.595], [1.664, 4.647, 23.969], [1.839, 10.343, 18.042], [8.669, 6.092, 22.439], [4.893, 8.728, 19.816], [8.616, 8.855, 19.5], [10.28, 7.735, 19.844], [1.808, 8.596, 19.145], [10.1, 3.732, 18.786], [6.912, 2.256, 21.963], [0.14, 1.972, 19.744], [1.658, 2.204, 23.906], [5.174, 1.101, 20.412], [3.413, 3.499, 23.545], [1.486, 6.422, 20.401], [6.914, 3.506, 23.55], [8.892, 8.944, 16.405], [5.167, 9.898, 23.966], [3.409, 2.059, 19.789], [10.411, 7.499, 21.948], [1.465, 4.955, 18.883], [8.621, 1.472, 20.159], [1.766, 0.794, 20.336], [8.585, 10.346, 17.652], [4.049, 5.224, 15.773], [6.917, 10.226, 22.152], [8.67, 9.904, 23.963], [6.727, 2.312, 19.82], [3.417, 4.97, 22.154], [8.902, 4.601, 16.479], [6.735, 7.955, 19.743], [10.414, 10.225, 22.142], [4.824, 3.408, 19.442], [3.412, 2.249, 21.958], [1.752, 4.598, 16.989], [5.167, 0.841, 22.443], [10.417, 8.753, 23.532], [1.665, 0.838, 22.431], [10.406, 2.253, 21.952], [9.008, 5.672, 12.3], [4.558, 6.644, 17.079], [6.59, 1.367, 18.001], [8.665, 2.211, 23.915], [5.167, 6.088, 22.442], [5.165, 5.969, 14.399], [3.419, 8.751, 23.536], [6.927, 7.504, 21.957], [3.421, 7.498, 21.953], [3.419, 10.222, 22.145], [5.161, 4.65, 23.974], [5.36, 6.319, 20.322], [1.802, 9.755, 16.211], [1.667, 7.456, 23.901], [1.828, 3.388, 20.088], [3.406, 7.459, 19.877], [8.678, 5.271, 18.329], [8.677, 7.46, 23.914], [6.916, 4.977, 22.16], [3.36, 5.643, 18.965], [8.665, 0.845, 22.437], [1.666, 6.084, 22.435], [5.369, 5.184, 18.517], [5.16, 2.206, 23.919], [7.225, 4.11, 19.097], [5.172, 7.457, 23.912], [8.666, 4.654, 23.97], [10.416, 4.971, 22.149], [7.029, 6.594, 18.21], [6.922, 8.754, 23.542], [10.413, 3.5, 23.541], [1.668, 9.898, 23.956], [3.673, 6.44, 12.368], [5.346, 0.046, 16.017], [8.801, 6.329, 20.295], [0.108, 3.082, 16.537], [3.339, 0.645, 14.684], [3.935, 0.513, 18.2], [0.544, 7.481, 15.482], [9.044, 1.429, 16.414], [8.015, 7.476, 11.849], [5.816, 8.154, 12.151], [6.422, 7.902, 15.824], [9.714, 1.046, 13.092], [3.62, 3.265, 14.772], [0.136, 3.432, 11.64], [10.429, 6.475, 18.261], [7.043, 2.902, 15.24], [1.582, 1.891, 18.0]]}, "structure_after_r2SCAN": {"cell_angstrom": [10.5, 10.5, 29.0], "elements": "Si O Si O O O O O O Si O O O O Si Si O Si O Si O O O O Si O Si Si O O Si O O Si Si Si O O O Si O Si O O O Si Si Si Si O O O O O O O O O O O Si Si O O Si O O Si O O O O O O O Hf Hf O O Hf O O O Hf O O Hf O Hf O O Hf O Hf O O Hf Hf O O Hf O O Hf O O O O Hf Hf Hf O O O O O Hf O Hf O O O O O O O O Hf Hf O O O Hf Hf Hf O O O O O O Hf Hf O Ba O O Eu Ba O Ba O Eu O Ba Ba O O O Ba O", "tags": "00010100001101010001111001111001111101100101001000011001000111011110001111212111112121212121211111221211212122221112212222211211122122121222122211111111111111111", "positions_angstrom": [[9.522, 5.212, 6.249], [1.116, 10.161, 7.459], [8.882, 2.516, 6.242], [1.439, 9.759, 11.406], [2.77, 6.05, 5.416], [7.349, 9.074, 17.839], [8.828, 3.955, 5.465], [6.67, 3.954, 8.815], [2.35, 8.626, 5.534], [1.227, 9.735, 5.87], [9.874, 8.632, 12.438], [1.952, 1.718, 11.34], [7.623, 1.512, 5.975], [4.457, 8.291, 9.92], [9.323, 7.994, 6.188], [3.392, 4.402, 8.968], [2.025, 3.406, 5.154], [4.542, 7.228, 8.699], [2.175, 1.933, 7.204], [2.584, 0.275, 10.94], [8.517, 1.13, 10.378], [0.195, 1.308, 9.003], [2.684, 5.142, 14.386], [5.944, 7.46, 7.881], [6.15, 8.318, 6.501], [1.771, 2.469, 14.194], [9.212, 4.162, 11.713], [9.76, 7.935, 9.302], [2.823, 0.418, 9.346], [8.635, 5.38, 7.616], [1.447, 2.0, 5.747], [6.392, 10.12, 10.433], [6.162, 2.168, 10.754], [5.198, 9.233, 11.043], [6.295, -0.221, 17.357], [1.808, 3.372, 11.286], [1.71, 0.561, 5.026], [4.276, 3.111, 9.281], [3.999, 10.272, 11.602], [3.375, 7.465, 5.984], [9.518, 6.581, 5.406], [7.109, 0.913, 11.213], [7.717, 8.217, 6.081], [4.245, 5.76, 9.371], [3.365, 7.484, 7.61], [2.111, 4.739, 6.13], [0.789, 8.246, 11.714], [8.258, 4.146, 8.592], [6.875, 0.624, 7.141], [3.033, 4.495, 7.426], [9.944, 7.774, 7.694], [7.302, 0.582, 12.746], [3.029, 3.794, 12.276], [5.924, 9.937, 6.593], [8.842, 2.826, 7.84], [9.784, 9.519, 9.627], [4.935, 7.755, 5.529], [0.576, 4.932, 6.628], [10.242, 9.147, 5.5], [0.531, 7.478, 10.261], [9.26, 0.43, 9.119], [5.809, 2.661, 9.259], [5.98, 1.523, 8.133], [8.385, 7.328, 9.841], [2.903, 3.599, 13.926], [8.899, 4.179, 10.077], [8.594, 3.001, 12.622], [1.67, 0.915, 8.357], [10.326, 1.927, 5.87], [8.086, 10.448, 7.986], [2.086, 4.141, 9.88], [1.789, 7.508, 12.692], [6.073, 4.144, 16.427], [11.202, -0.335, 18.232], [2.557, 4.181, 23.585], [2.664, 9.921, 17.716], [9.563, 5.626, 22.055], [5.722, 8.263, 19.495], [9.482, 8.401, 19.177], [11.163, 7.323, 19.487], [2.631, 8.132, 18.728], [10.918, 3.308, 18.506], [7.806, 1.79, 21.579], [1.004, 1.507, 19.381], [2.551, 1.738, 23.522], [6.075, 0.616, 20.043], [4.306, 3.033, 23.161], [2.365, 5.998, 20.013], [7.807, 3.04, 23.166], [9.555, 8.591, 16.113], [6.06, 9.432, 23.582], [4.288, 1.583, 19.487], [11.304, 7.033, 21.564], [2.272, 4.469, 18.671], [9.48, 0.989, 19.747], [2.645, 0.312, 19.943], [9.364, 9.972, 17.388], [4.394, 5.098, 15.833], [7.81, 9.76, 21.768], [9.563, 9.438, 23.58], [7.608, 1.847, 19.485], [4.31, 4.504, 21.77], [9.648, 4.226, 16.204], [7.579, 7.544, 19.447], [11.307, 9.759, 21.758], [5.752, 2.847, 19.06], [4.305, 1.783, 21.574], [2.662, 4.281, 16.766], [6.061, 0.375, 22.06], [11.31, 8.287, 23.148], [2.558, 0.372, 22.047], [11.299, 1.787, 21.568], [8.811, 5.621, 12.296], [5.002, 6.513, 17.312], [7.406, 0.988, 17.636], [9.559, 1.745, 23.531], [6.061, 5.623, 22.058], [5.251, 6.194, 14.473], [4.312, 8.286, 23.152], [7.821, 7.038, 21.573], [4.314, 7.032, 21.569], [4.312, 9.756, 21.761], [6.054, 4.184, 23.59], [6.239, 5.908, 19.979], [2.652, 9.366, 15.889], [2.56, 6.99, 23.517], [2.653, 2.851, 19.768], [4.299, 6.944, 19.304], [9.499, 4.883, 18.057], [9.57, 6.994, 23.53], [7.81, 4.511, 21.776], [4.227, 4.866, 18.88], [9.558, 0.379, 22.053], [2.56, 5.618, 22.051], [6.215, 4.685, 18.343], [6.053, 1.741, 23.535], [8.07, 3.663, 18.784], [6.066, 6.991, 23.528], [9.56, 4.188, 23.586], [11.309, 4.505, 21.766], [7.839, 6.17, 17.906], [7.816, 8.288, 23.158], [11.306, 3.034, 23.157], [2.561, 9.432, 23.572], [3.962, 6.299, 12.346], [6.143, -0.405, 15.763], [9.692, 5.877, 19.956], [0.815, 2.659, 16.23], [4.164, 0.416, 14.486], [4.742, 0.126, 17.898], [1.093, 7.185, 15.294], [9.777, 1.016, 16.09], [8.011, 7.578, 11.912], [5.771, 8.261, 12.175], [7.025, 7.509, 15.723], [10.031, 0.853, 12.952], [4.324, 3.17, 14.58], [0.358, 3.812, 11.776], [11.242, 6.05, 17.928], [7.594, 2.603, 15.088], [2.322, 1.463, 17.616]]}, "run_times": ["melt and quench of 2 cells with the learned potential PET-MAD, 64 runs (161 atoms): 1,944 to 5,264 s each on 4 vCPUs (AMD EPYC, Intel Xeon).", "r²SCAN relaxation in VASP, 128 runs (161 atoms): 1,142 to 6,429 s each on 16 vCPUs (AMD EPYC, Intel Xeon).", "HSE06 single point in VASP, 4 runs (161 atoms): 1,401 to 2,580 s each on 16 vCPUs (AMD EPYC)."]}